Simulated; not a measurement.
{"formula": "PbReO4Cl", "space_group": "Pmn2_1", "property": "elastic stiffness", "method": {"name": "r²SCAN, from the stresses under strains of about 1% with the atoms relaxed, at 0 K", "program": "dft", "known_error": "In our tests of r²SCAN on semiconductors and insulators without moments, the bulk modulus was typically 6% from the measured one (167 crystals), and the shear modulus 4%, mostly too high (57)."}, "notes": ["The constants are the independent ones, in Voigt's notation, with x along a and y in the plane of a and b.", "The first three moduli are a polycrystal's, as Hill's means of Reuss's and Voigt's bounds, and they give the sound speeds and the Debye temperature. The hydrostatic bulk modulus is a single crystal's, in the limit of zero pressure. The minimum conductivity is Cahill's estimate of what vibrations alone would carry in the same solid fully disordered, at high temperature, and isn't the crystal's.", "An elastically stable crystal can still have unstable vibrations.", "The values leave out spin–orbit coupling.", "The remaining notes are on the crystal's structure and ground state.", "The gap in r²SCAN is typically 20 to 30% too narrow, by our tests.", "With spin–orbit coupling a gap in r²SCAN is usually too narrow, so it needn't be nearer the real one than the gap without."], "values": {"bulk_modulus_GPa": 24.8, "shear_modulus_GPa": 14.6, "young_modulus_GPa": 36.7, "poisson_ratio": 0.25, "elastically_stable": true, "elastic_constants_GPa": {"C11": 61.0, "C12": 18.0, "C13": 11.8, "C22": 61.8, "C23": 16.3, "C33": 27.4, "C44": 19.2, "C55": 14.3, "C66": 9.6}, "density_g_per_cm3": 6.71, "hydrostatic_bulk_modulus_GPa": 22.7, "bulk_modulus_bounds_GPa": [22.7, 26.9], "shear_modulus_bounds_GPa": [13.7, 15.6], "universal_anisotropy_index": 0.86, "bulk_over_shear_modulus": 1.7, "young_moduli_along_x_y_z_GPa": [53.6, 49.9, 22.2], "linear_compressibilities_along_x_y_z_per_TPa": [9.03, 5.87, 29.1], "longitudinal_sound_speed_km_per_s": 2.57, "transverse_sound_speed_km_per_s": 1.48, "mean_sound_speed_km_per_s": 1.64, "debye_temperature_K": 188, "minimum_lattice_thermal_conductivity_W_per_m_K": 0.46}, "structure": {"cell": {"a": 5.719, "b": 9.446, "c": 4.515}, "sites": [["Pb", "2a", 0, 0.1774, 0], ["Re", "2a", 0, 0.6301, 0.0079], ["O", "2a", 0, 0.4559, 0.8926], ["O", "2a", 0, 0.6291, 0.3869], ["O", "4b", 0.2483, 0.2807, 0.3982], ["Cl", "2a", 0, 0.9632, 0.4337]], "relaxed_in": "r²SCAN", "starting_structure": "a measured one from the Crystallography Open Database"}, "ground_state": {"method": "r²SCAN", "program": "dft", "energy_above_hull_meV_per_atom": 0, "magnetic_order": "none"}, "run_times": {"this_property": ["r²SCAN relaxation in a fixed cell for the elastic constants, 7 runs (14 atoms, 105 k-points): from 17 s (1 step) to 98 s (8 steps) on 16 vCPUs, summing to 8.7 min."]}}